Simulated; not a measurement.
{"formula": "Np(P2S6)2", "space_group": "I4_1/a", "property": "surface energy and band edges", "of": {"face": "(1 1 0)", "termination": "S, with 2 S at 1.17 Å, S at 1.81 Å, P at 1.90 Å, P at 2.02 Å and S at 2.87 Å beneath it as cut"}, "method": {"name": "r²SCAN on a slab, with HSE06 for the band edges that are marked so", "program": "dft", "known_error": "Magnets with a gap are untested, and on ten faces of other crystals ionisation energies were on average 0.8 eV too low in r²SCAN and 0.4 eV off in HSE06, and up to 1.7 and 1.1 too low."}, "notes": ["The slab was started in the crystal's magnetic order, and no other was tried at the face.", "Its f electrons can settle in other orbitals than the crystal's, which isn't checked directly. In our tests that moved a metal's surface energy by about 0.1 J/m², and made an oxide's far too high.", "The moments are sizes, for each element's outermost atoms, however deep those lie. Each is within a sphere whose radius is about 0.4 of its atom's shortest bond, so a change in that bond at the face changes the value by that alone.", "The cut isn't flat, but goes round some atoms.", "The cut breaks 4.4 P–S (2.13 Å) bonds per nm², for the two new faces together.", "The slab's atoms weren't shaken in DFT, so any distortion that orders the orbitals at the face may have been missed. In our tests with a U on six faces whose ions have a choice of orbitals, shaking lowered two surface energies, by 12 and 23%.", "The slab is bare and stoichiometric. A learned potential (PET-OMat) chose its cut and starting positions, from which r²SCAN relaxed it, with its middle held. A reconstruction may have been missed.", "The remaining notes are on the crystal's structure and ground state.", "A partly filled 5f shell has several states in r²SCAN, and a calculation can end in one that is up to 0.1 eV per atom above the lowest, with another gap and another ranking of the magnetic orders.", "The ground state's moments on neptunium are the spins alone, without the orbital moments that spin–orbit coupling brings. The real moments on neptunium, and their order, may be quite different, or they may vanish.", "r²SCAN puts the filled 5f levels of neptunium too high and the empty ones too low, so the real gap may be much wider than r²SCAN's.", "With spin–orbit coupling a gap in r²SCAN is usually too narrow, so it needn't be nearer the real one than the gap without.", "r²SCAN can choose the wrong magnetic order, or give one to a crystal that really has none."], "caution": "Some of these results are doubtful; see the notes after them.", "structure": {"origin_choice": 2, "cell": {"a": 13.167, "c": 9.862}, "sites": [["Np", "4a", 0, 0.25, 0.125], ["P", "16f", 0.0063, 0.0662, 0.3807], ["S", "16f", 0.0635, 0.4194, 0.5745], ["S", "16f", 0.0833, 0.3665, 0.9034], ["S", "16f", 0.0919, 0.4282, 0.2267]], "relaxed_in": "r²SCAN", "starting_structure": "a measured one from the Crystallography Open Database", "slab": {"atoms": 102, "thickness_A": 27.9, "surface_cell": {"a": 9.86, "b": 10.54, "gamma": 62.1}}}, "values": {"surface_energy_J_per_m2": 0.18, "ionisation_energy_eV": 6.68, "electron_affinity_eV": 5.44, "ionisation_energy_hse06_eV": 7.12, "electron_affinity_hse06_eV": 4.88, "gap_at_face_eV": 1.23, "tensile_surface_stress_averaged_over_directions_N_per_m": 0.1, "outer_atoms_move_out_from_slab_middle_A": {"S": -1.55}, "moment_within_spheres_of_topmost_atoms_μB": {"Np": 2.96}, "their_moment_within_spheres_in_the_crystal_μB": {"Np": 2.97}}, "ground_state": {"method": "r²SCAN", "program": "dft", "energy_above_hull_meV_per_atom": 0, "magnetic_order": "ferromagnetic", "kind_of_order_is_decided_in_this_method": false}, "notes_on_the_results": {"notes": ["Relaxing moves S atoms by up to 2.2 Å, so the values are of a face that has rearranged, and may no longer end as it was cut.", "The values leave out spin–orbit coupling, which takes the crystal's gap from 1.23 to 0.50 eV, and can move both band edges.", "The remaining notes are on the crystal's structure and ground state.", "Its volume ends 6% larger than in the measured structure from which it began, which is beyond the usual error.", "The magnetic order is undecided, since the lowest states are too close to rank with confidence. The spins lie 7.0 Å or more apart and hardly couple, so they would be paramagnetic at all but the lowest temperatures."]}, "run_times": {"this_property": ["The learned potential PET-OMat, first guess at the structure, which DFT may not use (34 atoms): 15 s on 4 vCPUs (AMD EPYC).", "The learned potential PET-OMat, screening and relaxations of candidate slabs, 4 runs: from 2.0 min (at most 96 atoms, 1 face) to 13 min (at most 200 atoms, 12 faces) on 16 vCPUs (AMD EPYC), summing to 22 min.", "r²SCAN relaxation in a fixed cell, 6 runs (4 k-points, spin-polarised, cell with vacuum): from 17 min (68 atoms, 8 steps) to 82 min (102 atoms, 9 steps) on 16 vCPUs (AMD EPYC), summing to 5.5 h.", "r²SCAN single point, 12 runs (spin-polarised): from 73 s (34 atoms, 18 k-points) to 11 min (102 atoms, 6 k-points, cell with vacuum) on 16 vCPUs (AMD EPYC), summing to 64 min.", "r²SCAN single point with band energies, 4 runs (spin-polarised): from 56 s (34 atoms, 3×3×3 k-mesh, bands at 1 k-point) to 21 min (102 atoms, 6 k-points, bands at 14 k-points, cell with vacuum) on 16 vCPUs (AMD EPYC), summing to 55 min.", "HSE06 single point with band energies, 2 runs (34 atoms, 3×3×3 k-mesh, bands at 2 k-points, spin-polarised): 11 to 13 min each on 32 vCPUs (AMD EPYC).", "PBEsol+U single point, 2 runs (34 atoms, 2×2×2 k-mesh, spin-polarised): 56 to 77 s each on 4 vCPUs (AMD EPYC).", "PBEsol+U search for the lowest filling of the orbitals (34 atoms, 2×2×2 k-mesh, spin-polarised, light settings): 4.8 min on 4 vCPUs (AMD EPYC).", "HSE06 single point, 3 runs (68 atoms, spin-polarised, cell with vacuum): from 2.0 h (2 k-points) to 3.3 h (4 k-points) on 32 vCPUs (AMD EPYC), summing to 8.2 h.", "Together these used 400 vCPU-hours.", "These runs were for 3 cuts of its faces together."]}}